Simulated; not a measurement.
{"formula": "Bi2GeO5", "space_group": "Cmc2_1", "property": "band gap under pressure", "method": {"name": "r²SCAN, from cells of slightly less and more volume with the shape and atoms relaxed, at 0 K", "program": "dft", "known_error": "In our tests of r²SCAN on nine mostly stiff crystals without moments, the gap's dE/d ln V was on average 1.0 eV from the measured one and its dE/dP 7 meV per GPa, though a soft crystal's error per GPa can be many times that."}, "notes": ["The slopes leave out spin–orbit coupling, which can change them.", "The remaining notes are on the crystal's structure and ground state.", "With spin–orbit coupling a gap in r²SCAN is usually too narrow, so it needn't be nearer the real one than the gap without."], "caution": "Some of these results are doubtful; see the notes after them.", "structure": {"cell": {"a": 15.722, "b": 5.52, "c": 5.402}, "sites": [["Bi", "8b", 0.1684, 0.2194, 0], ["Ge", "4a", 0, 0.3138, 0.4577], ["O", "4a", 0, 0.4164, 0.7717], ["O", "8b", 0.0959, 0.1682, 0.4064], ["O", "8b", 0.2481, 0.0147, 0.7235]], "relaxed_in": "r²SCAN", "starting_structure": "a calculated one from the Materials Project"}, "values": {"gap_slope_with_pressure_meV_per_GPa": null, "gap_slope_with_log_volume_eV": null, "least_direct_gap_slope_with_log_volume_eV": -2.4, "hydrostatic_bulk_modulus_GPa": 66.0}, "ground_state": {"method": "r²SCAN", "program": "dft", "energy_above_hull_meV_per_atom": 8, "band_gap_eV": 3.01, "band_gap_with_spin_orbit_eV": 2.74, "magnetic_order": "none"}, "notes_on_the_results": {"notes": ["With 2% less and more volume (steps of 0.02 in ln V), and the shape and atoms relaxed, the pressure changes by +1.44 and −1.20 GPa, which is a bulk modulus of 66.0 GPa. Each 1% of volume changes a by 0.22%, b by 0.35% and c by 0.44%.", "The r²SCAN gap changes by −3 meV when squeezed and by +18 meV when stretched. Those make no single slope. The squeezed side alone gives a dE/d ln V of 0.14 eV and the stretched side 0.91, and neither counts as a result.", "The least direct gap changes by +53 meV when squeezed and by −43 meV when stretched, so its dE/d ln V is −2.40 eV and its dE/dP is 36.4 meV per GPa.", "The remaining notes are on the crystal's structure and ground state.", "Learned potentials relaxed some other structures of this formula and put them higher, and DFT didn't calculate them, so one may still be lower.", "Without spin–orbit coupling, a wide gap in r²SCAN of an oxide of Bi is typically within about 10% of the measured edge of absorption."]}, "run_times": {"this_property": ["r²SCAN relaxation in a fixed cell, 6 runs (16 atoms, 200 k-points): from 20 s (2 steps) to 73 s (9 steps) on 16 vCPUs (AMD EPYC), summing to 5.2 min.", "r²SCAN single point with band energies, 3 runs (16 atoms, 36 k-points): from 43 s (bands at 33 k-points) to 50 s (bands at 47 k-points) on 4 vCPUs, summing to 2.4 min.", "Together these used 93 vCPU-minutes."]}}